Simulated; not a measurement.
{"material": "amorphous Si₀.₈Hf₀.₂O₂ on Ge₇Sn", "family": "amorphous insulators on silicon, germanium and other cubic channels", "design": {"channel": "Ge7Sn", "host": "Si", "guest": "Hf", "share": 0.2, "nitrogen": 0}, "what": "one cell of amorphous Si₀.₈Hf₀.₂O₂", "formula": "Hf7O70Si28", "method": "Quenched from the melt with the learned potential PET-MAD, which also gave the vibrations, and relaxed with its cell in r²SCAN (our DFT code). The gap with vibrations is from one snapshot, so its difference from the gap at rest is noisy. A gap is at Γ. It passes over one filled level for every 20 anions, and up to as many empty ones that are spread over fewer than ten atoms. The optical permittivity is from r²SCAN in VASP.", "check_against_measurements": {"summary": "This method failed its check, against internal photoemission from one group on 12 channels and photoemission from seven groups on silicon. Between channels, a change in the insulator's conduction edge over the channel's valence edge was 0.68 eV off (root mean square), where 0.5 was allowed and predicting no change gives 0.70. A change of insulator was 0.69 eV off for electrons, against 0.64, and 0.87 for holes, against 0.92. Without silica, both were about twice as far off as predicting no change. Against internal photoemission, the conduction edges of insulators other than silica lay 0.5 eV too low on silicon, on average, and 0.5 eV too high on germanium. Barriers for holes were 0.7 eV too high on average, and Al₂O₃'s and HfO₂'s on silicon 0.9 to 2.3 eV too high. Nine of the alloy channels weren't compared, SiGe among them. The channel's gap, which the barrier for electrons subtracts, is unchecked, as are the density, the permittivity and the bonds.", "properties": {}}, "caveats": ["By our own rule, a cell is partly crystallised if its cations' strongest Bragg peak is over half a perfect crystal's. Glassy ones have 0.15 to 0.4 of it, and some lie between.", "The hybrid's gaps of these glasses can miss those of real films by about 2 eV either way. Silica's is 9.9 eV against a measured 8.9 (Afanas'ev and Stesmans, 2000)."], "quench_ps": 13.8, "partly_crystallised": false, "density_g_cm3": 3.282, "optical_permittivity_zz": 2.362, "gap_ev": {"r2scan": 5.658, "hse06": 6.757, "dielectric_dependent_pbe0": 9.243, "dielectric_dependent_pbe0_with_vibrations": 8.845}, "cations": {"Hf": {"anions_around": 5.286, "median_bond_angstrom": 1.997}, "Si": {"anions_around": 4.0, "median_bond_angstrom": 1.62}}, "largest_force_left_ev_angstrom": 0.032, "structure_from_learned_potential": {"lattice_angstrom": [[11.654, 0.0, 0.0], [0.0, 11.654, 0.0], [0.0, 0.0, 11.654]], "sites_fractional": [["O", 0.8695, 0.2521, 0.3817], ["Hf", 0.784, 0.3652, 0.4662], ["Si", 0.6401, 0.9082, 0.2514], ["O", 0.2505, 0.3585, 0.2504], ["Si", 0.1571, 0.6239, 0.5197], ["Si", 0.9399, 0.1773, 0.2919], ["O", 0.1074, 0.9142, 0.2211], ["O", 0.5419, 0.827, 0.5555], ["O", 0.513, 0.0904, 0.0572], ["O", 0.3773, 0.1251, 0.2337], ["O", 0.6927, 0.4561, 0.3473], ["O", 0.9688, 0.9882, 0.8004], ["O", 0.933, 0.956, 0.0858], ["Si", 0.499, 0.2187, 0.0019], ["O", 0.9777, 0.2117, 0.9497], ["Si", 0.275, 0.8914, 0.9761], ["Hf", 0.8511, 0.8096, 0.517], ["Si", 0.2955, 0.6219, 0.9216], ["Hf", 0.6808, 0.6284, 0.2564], ["Si", 0.3231, 0.2353, 0.6189], ["O", 0.559, 0.055, 0.5361], ["O", 0.9835, 0.8293, 0.3848], ["O", 0.1066, 0.3918, 0.9183], ["O", 0.666, 0.9136, 0.3883], ["O", 0.605, 0.2646, 0.925], ["Si", 0.0859, 0.4948, 0.0094], ["Si", 0.2658, 0.8304, 0.6471], ["O", 0.3065, 0.9898, 0.8817], ["O", 0.2998, 0.9507, 0.5848], ["Si", 0.3018, 0.4862, 0.6836], ["O", 0.1156, 0.6273, 0.3872], ["O", 0.1911, 0.584, 0.0053], ["O", 0.0578, 0.247, 0.2715], ["O", 0.3843, 0.2083, 0.9241], ["O", 0.0975, 0.0439, 0.6287], ["Si", 0.0542, 0.9445, 0.3453], ["O", 0.1365, 0.8877, 0.002], ["Si", 0.0491, 0.9341, 0.702], ["Si", 0.6236, 0.9344, 0.519], ["O", 0.0472, 0.5819, 0.5973], ["O", 0.8368, 0.6596, 0.5958], ["O", 0.776, 0.0675, 0.9831], ["O", 0.997, 0.7446, 0.1259], ["Si", 0.3039, 0.1248, 0.8493], ["Si", 0.2028, 0.0403, 0.5382], ["O", 0.8085, 0.7111, 0.3701], ["O", 0.2053, 0.7498, 0.5524], ["O", 0.5861, 0.6435, 0.7021], ["O", 0.0719, 0.4391, 0.1382], ["Si", 0.541, 0.598, 0.0121], ["O", 0.85, 0.6023, 0.1742], ["O", 0.8743, 0.1593, 0.1705], ["O", 0.4457, 0.2532, 0.5559], ["O", 0.8184, 0.7319, 0.9726], ["O", 0.4763, 0.3092, 0.1048], ["Si", 0.6549, 0.2792, 0.7954], ["O", 0.1642, 0.86, 0.7407], ["Si", 0.5658, 0.4869, 0.4076], ["Si", 0.8261, 0.0438, 0.1093], ["O", 0.1615, 0.9864, 0.4185], ["O", 0.3057, 0.7619, 0.9317], ["O", 0.9139, 0.5233, 0.4206], ["Si", 0.4307, 0.0253, 0.152], ["O", 0.7858, 0.2359, 0.786], ["O", 0.5101, 0.9474, 0.233], ["O", 0.2604, 0.5394, 0.5621], ["O", 0.5821, 0.19, 0.7173], ["O", 0.67, 0.2524, 0.5169], ["O", 0.6608, 0.7833, 0.2018], ["O", 0.5506, 0.6175, 0.3695], ["Hf", 0.9601, 0.6565, 0.3141], ["Si", 0.5213, 0.7741, 0.6818], ["Si", 0.9164, 0.5497, 0.5618], ["O", 0.9697, 0.5658, 0.9831], ["O", 0.5814, 0.5574, 0.1362], ["O", 0.4744, 0.3933, 0.3677], ["O", 0.2663, 0.3501, 0.6752], ["O", 0.9758, 0.8549, 0.6173], ["O", 0.862, 0.4302, 0.6048], ["O", 0.6431, 0.4098, 0.7467], ["O", 0.5564, 0.7381, 0.9929], ["O", 0.7297, 0.9944, 0.1922], ["O", 0.3403, 0.9373, 0.0907], ["Si", 0.1075, 0.2554, 0.9495], ["Hf", 0.4017, 0.2925, 0.2524], ["Hf", 0.6738, 0.7205, 0.8775], ["Si", 0.5716, 0.5035, 0.675], ["O", 0.6353, 0.5597, 0.9149], ["O", 0.5936, 0.839, 0.7789], ["O", 0.2449, 0.1719, 0.5215], ["O", 0.3821, 0.7699, 0.6978], ["O", 0.4114, 0.5643, 0.9726], ["O", 0.7436, 0.9201, 0.5869], ["Si", 0.0449, 0.8783, 0.1039], ["Hf", 0.8767, 0.1172, 0.8611], ["O", 0.9622, 0.0487, 0.3422], ["O", 0.1652, 0.2433, 0.0755], ["Si", 0.9006, 0.6611, 0.0558], ["O", 0.3401, 0.1397, 0.7178], ["Si", 0.1348, 0.3225, 0.1867], ["Si", 0.5668, 0.187, 0.5796], ["O", 0.265, 0.5648, 0.795], ["O", 0.1751, 0.1752, 0.8608], ["O", 0.4387, 0.4804, 0.6905], ["O", 0.6072, 0.4807, 0.5422]]}, "structure_after_r2scan": {"lattice_angstrom": [[11.883, 0.035, -0.023], [0.035, 11.335, -0.201], [-0.023, -0.201, 11.858]], "sites_fractional": [["O", 0.8694, 0.2492, 0.3864], ["Hf", 0.7788, 0.363, 0.4681], ["Si", 0.6481, 0.9084, 0.2475], ["O", 0.2502, 0.364, 0.2429], ["Si", 0.152, 0.6157, 0.5211], ["Si", 0.9445, 0.1844, 0.2922], ["O", 0.1128, 0.9051, 0.2231], ["O", 0.5479, 0.8227, 0.5629], ["O", 0.5121, 0.095, 0.0486], ["O", 0.3883, 0.1325, 0.2306], ["O", 0.6919, 0.4507, 0.3468], ["O", 0.968, 0.9888, 0.7964], ["O", 0.9435, 0.9605, 0.0883], ["Si", 0.4935, 0.2258, 0.998], ["O", 0.9757, 0.2102, 0.9465], ["Si", 0.2772, 0.8934, 0.9796], ["Hf", 0.8543, 0.8123, 0.512], ["Si", 0.2949, 0.6203, 0.9234], ["Hf", 0.6841, 0.6234, 0.252], ["Si", 0.328, 0.2299, 0.6262], ["O", 0.5536, 0.051, 0.5291], ["O", 0.9835, 0.8274, 0.3803], ["O", 0.1083, 0.3902, 0.9211], ["O", 0.6564, 0.9048, 0.3838], ["O", 0.5945, 0.2702, 0.9197], ["Si", 0.0849, 0.4999, 0.0082], ["Si", 0.2663, 0.8276, 0.6486], ["O", 0.307, 0.9893, 0.8861], ["O", 0.2979, 0.947, 0.5849], ["Si", 0.3019, 0.4855, 0.6827], ["O", 0.1103, 0.6181, 0.3909], ["O", 0.1871, 0.5915, 0.0011], ["O", 0.0538, 0.2661, 0.2743], ["O", 0.3775, 0.2158, 0.9265], ["O", 0.1003, 0.0474, 0.6308], ["Si", 0.0579, 0.9412, 0.3438], ["O", 0.1421, 0.887, 0.0074], ["Si", 0.0506, 0.936, 0.6991], ["Si", 0.6224, 0.9294, 0.5144], ["O", 0.0428, 0.5803, 0.5967], ["O", 0.8375, 0.6635, 0.5899], ["O", 0.7809, 0.0625, 0.9906], ["O", 0.9944, 0.7429, 0.1213], ["Si", 0.3025, 0.1253, 0.8508], ["Si", 0.2023, 0.0377, 0.5407], ["O", 0.8121, 0.7067, 0.3664], ["O", 0.2073, 0.7414, 0.5556], ["O", 0.5862, 0.6458, 0.709], ["O", 0.0746, 0.4514, 0.1375], ["Si", 0.5338, 0.5959, 0.0154], ["O", 0.8509, 0.5964, 0.1706], ["O", 0.8786, 0.1672, 0.1727], ["O", 0.4474, 0.2537, 0.5661], ["O", 0.8083, 0.727, 0.978], ["O", 0.4742, 0.3198, 0.1024], ["Si", 0.6501, 0.2777, 0.7952], ["O", 0.1637, 0.8609, 0.7383], ["Si", 0.5701, 0.4913, 0.4073], ["Si", 0.8339, 0.0446, 0.1142], ["O", 0.1605, 0.9813, 0.4223], ["O", 0.3102, 0.7625, 0.931], ["O", 0.9119, 0.5169, 0.4211], ["Si", 0.4393, 0.0297, 0.1456], ["O", 0.78, 0.2371, 0.7971], ["O", 0.5244, 0.953, 0.2181], ["O", 0.2488, 0.5248, 0.5639], ["O", 0.5878, 0.1799, 0.7143], ["O", 0.6664, 0.2501, 0.5175], ["O", 0.6705, 0.7796, 0.1954], ["O", 0.5599, 0.6239, 0.3672], ["Hf", 0.9597, 0.6457, 0.3132], ["Si", 0.5214, 0.7786, 0.6878], ["Si", 0.9151, 0.5481, 0.5602], ["O", 0.9669, 0.5637, 0.9795], ["O", 0.5796, 0.555, 0.1351], ["O", 0.4757, 0.398, 0.3695], ["O", 0.2729, 0.346, 0.6878], ["O", 0.9788, 0.8576, 0.6102], ["O", 0.8585, 0.4295, 0.6039], ["O", 0.6335, 0.407, 0.7406], ["O", 0.5476, 0.7404, 0.0007], ["O", 0.7453, 0.993, 0.2013], ["O", 0.3445, 0.9408, 0.0917], ["Si", 0.104, 0.2516, 0.9503], ["Hf", 0.4021, 0.3043, 0.2469], ["Hf", 0.6625, 0.723, 0.8871], ["Si", 0.5682, 0.5049, 0.6705], ["O", 0.6234, 0.5578, 0.9157], ["O", 0.589, 0.8458, 0.7883], ["O", 0.2497, 0.1699, 0.5275], ["O", 0.3841, 0.7725, 0.6979], ["O", 0.4054, 0.5598, 0.979], ["O", 0.744, 0.9256, 0.5763], ["Si", 0.0502, 0.8758, 0.1053], ["Hf", 0.8708, 0.1142, 0.865], ["O", 0.9739, 0.0531, 0.3349], ["O", 0.1537, 0.24, 0.0774], ["Si", 0.8961, 0.659, 0.0554], ["O", 0.3429, 0.1335, 0.7225], ["Si", 0.1323, 0.33, 0.1855], ["Si", 0.5666, 0.1842, 0.5797], ["O", 0.2691, 0.5648, 0.7959], ["O", 0.1738, 0.1709, 0.862], ["O", 0.436, 0.4907, 0.6735], ["O", 0.6104, 0.4865, 0.5402]]}, "run_times": ["r²SCAN and HSE06 on the channel's crystal in our DFT code (8 atoms): 55 s on 16 vCPUs (Intel Xeon).", "melt, quench and vibrations of the glass with PET-MAD, 6 runs (105 atoms): 878 to 936 s each on 4 vCPUs (Intel Xeon).", "r²SCAN relaxation of the glass in our DFT code, 6 runs (105 atoms): 92 to 231 s each on 16 vCPUs (AMD EPYC, Intel Xeon).", "levels of the glass in our DFT code, once with HSE06 and twice with dielectric-dependent PBE0, 6 runs (105 atoms): 227 to 608 s each on 16 vCPUs (AMD EPYC, Intel Xeon).", "melt and quench of the insulator on the channel with PET-MAD, 10 runs (254 atoms): 871 to 1,329 s each on 16 vCPUs (AMD EPYC, Intel Xeon).", "r²SCAN relaxation of the stack in our DFT code, 10 runs (254 atoms): 253 to 1,025 s each on 16 vCPUs (AMD EPYC, Intel Xeon)."]}